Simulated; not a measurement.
{"formula": "Rb3Pm2SmS6", "space_group": "C2/m", "property": "effective masses", "method": {"name": "r²SCAN+rVV10 without spin–orbit coupling or phonons, as the bare bands' conductivity masses, averaged over each edge's carriers at 300 K", "program": "Our DFT code and BoltzTraP2 26.3.1", "known_error": "We have no test with 4f electrons in the core, and in our tests against HSE06 with spin–orbit coupling, r²SCAN's mean masses were 8% off for the electrons of 12 semiconductors and 13% off for the holes of nine, which were mostly too light."}, "notes": ["A carrier's mass is the harmonic mean over directions.", "The distance to the next band is the least at one k-point, among the states within 0.1 eV of the edge.", "Real 4f levels, which are left out, can lie within the gap, and then take the place of a band edge.", "Spin–orbit coupling splits a degenerate valence top, and can make the holes' density-of-states mass lighter.", "Coordinates of k are in the reciprocal axes of the conventional cell.", "The remaining notes are on the crystal's structure and ground state.", "Pm and Sm are calculated as trivalent, with their 4f electrons held in the core, so those moments and levels are left out. Their PAW files are pslibrary's, regenerated with an added f projector that was set by agreement with VASP.", "Sm's empty 4f level may really lie below the conduction band, and narrow the gap.", "The gap in r²SCAN+rVV10 is usually too narrow, unless a real 4f level lies inside it."], "values": {"electron_mass_mₑ": 0.55, "electron_masses_by_direction_mₑ": {"along a": 0.5, "along b": 0.5, "normal to the ab plane": 0.7}, "electron_density_of_states_mass_mₑ": 1.4, "effective_density_of_conduction_states_at_300_K_per_cm3": 4e+19, "conduction_bottom_at": "zone-boundary point k = (0, 1, 0)", "distance_to_the_next_conduction_band_eV": 0.38, "hole_mass_mₑ": 0.91, "hole_masses_by_direction_mₑ": {"along b": 0.66, "along a": 0.66, "normal to the ab plane": 3.9}, "hole_density_of_states_mass_mₑ": 1.8, "effective_density_of_valence_states_at_300_K_per_cm3": 6e+19, "valence_top_at": "Γ", "distance_to_the_next_valence_band_eV": 0.0}, "structure": {"cell": {"a": 7.19, "b": 12.452, "c": 7.994, "beta": 107.45}, "sites": [["Rb", "2a", 0, 0, 0], ["Rb", "4g", 0, 0.333, 0], ["Pm", "4h", 0, 0.1666, 0.5], ["Sm", "2d", 0, 0.5, 0.5], ["S", "4i", 0.2345, 0, 0.6985], ["S", "8j", 0.232, 0.3341, 0.6984]], "relaxed_in": "r²SCAN+rVV10", "starting_structure": "a calculated one from the Alexandria database"}, "ground_state": {"method": "r²SCAN+rVV10", "program": "our DFT code", "energy_above_hull_meV_per_atom": 0, "magnetic_order_without_4f_moments": "none"}, "notes_on_the_results": {"notes": ["Two bands meet at the valence top, to within 5 meV."]}, "run_times": {"this_property": ["Our DFT code, r²SCAN+rVV10 single point with band energies, 6 runs (12 atoms, 30 k-points): from 8 s (bands at 53 k-points) to 52 s (bands at 262 k-points) on 16 vCPUs (Intel Xeon), summing to 2.7 min.", "BoltzTraP2, band interpolation and Boltzmann transport (12 atoms, 7 bands, 779 irreducible k-points): 41 s on 4 vCPUs (AMD EPYC).", "Together these used 46 vCPU-minutes."]}}